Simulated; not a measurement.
{"formula": "Ni2Pt7", "space_group": "P-31m", "property": "magnetocrystalline anisotropy and orbital moments", "method": {"name": "r²SCAN with spin–orbit coupling, in the projected form, by second variation, summed by tetrahedra", "program": "dft", "known_error": "On 20 ferromagnetic metals in our tests, given their measured structures and orders, it had the measured easy direction for 16 and the anisotropy constant within a factor of two for 10, but another order can reverse its sign. r²SCAN has no unique form for spins that can tilt. On 60 random magnets with small cells, in the DFT code but with smearing, older PAW data and coarser k-meshes, the spin–orbit part in its multicollinear form, which we trust less, differed from the projected form's by a median of 21%, and had the other sign for 6. In the projected form, second variation came within 10% of self-consistent runs for 56 of the 58 of those that had both."}, "notes": ["With so heavy an element, second variation can be a third off a self-consistent result.", "The anisotropy is for 0 K, and includes the dipolar energy. We haven't tested the orbital moments against measurements.", "An element's sites are numbered as they come in the structure.", "The remaining notes are on the crystal's structure and ground state.", "r²SCAN can give a metal moments that are too large, or that the real one lacks, and can choose the wrong order."], "structure": {"cell": {"a": 4.765, "c": 6.664}, "sites": [["Ni", "2c", "1/3", "2/3", 0], ["Pt", "1a", 0, 0, 0], ["Pt", "6k", 0.3385, 0, 0.3215]], "relaxed_in": "r²SCAN", "starting_structure": "a calculated one from the Alexandria database"}, "values": {"anisotropy_constant_MJ_per_m3": 4.5, "anisotropy_energy_meV_per_magnetic_atom": 1.8, "easy_axis": "c", "direction_is_clear_of_the_k_point_error": true, "orbital_moments_μB": {"spins along c": {"Ni": 0.029, "Pt1": 0.088, "Pt2": 0.021}, "spins along [1 −1 0]": {"Ni": 0.011, "Pt1": 0.064, "Pt2": 0.048}}}, "ground_state": {"method": "r²SCAN", "program": "dft", "energy_above_hull_meV_per_atom": 0, "magnetic_order": "antiferromagnetic"}, "notes_on_the_results": {"notes": ["In the calculated order, spins are parallel out to 5.50 Å, and opposed in all of the Ni–Ni pairs at 6.66 Å and in all at 7.21 Å. The real crystal's pattern can be another.", "Spin–orbit coupling is added to the collinear state by second variation. In r²SCAN the spin moments within atomic spheres are Ni ±1.26, Pt1 ±0.23, Pt2 ±0.16 μB.", "The easy axis is c. Spins at right angles to it, along [1 −1 0], cost 1.84 meV per magnetic atom more, so K = 4.50 MJ/m³, to within about 0.13 from the k-points and how they are summed.", "In meV per magnetic atom, the energy along [1 −1 0] less that along c is made of +1.89 from spin–orbit coupling in second variation with smearing, −0.02 from removing the smearing and −0.03 from the dipolar fields between the atoms (without a sample's shape). Half the change in each element's spin–orbit energy is Ni +0.13, Pt +1.53. That splits what two elements cause together equally between them, and would add up to the first part if second order were exact.", "Orbital moments are means over a site's atoms, projected on orthogonalised (Löwdin) atomic orbitals, in second variation, and positive where parallel to the atom's spin.", "The dipolar part is summed over the spin density of the run without spin–orbit coupling. It leaves out each atom's field on itself, taking an atom to be all the points that lie nearest to it.", "In its projected form, r²SCAN sees the spin density only along the direction that is being tested, so a tilt of the spins away from that direction has no exchange field.", "The finest k-mesh has 1,536 points. The directions' energies are summed on it by tetrahedra, which have no smearing but converge more slowly with the k-mesh. The density, the spin and orbital moments and the elements' shares have a Gaussian smearing of 0.1 eV. The PAW data and the cutoff, of 627 eV, are the defaults of the DFT code."]}, "run_times": {"this_property": ["r²SCAN single point (18 atoms, 192 k-points, spin-polarised): 41 s on 8 vCPUs (Intel Xeon).", "NumPy and SciPy, dipolar sum over the spin density: 12 s on 8 vCPUs (Intel Xeon).", "r²SCAN single point with force-theorem magnetic anisotropy, continued from the converged state (18 atoms, 192 k-points, 1,536-point k-mesh for the non-self-consistent bands, spin-polarised): 6.8 min on 8 vCPUs (Intel Xeon).", "Together these used 61 vCPU-minutes."]}}